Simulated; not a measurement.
{"material": "amorphous Ge₆Se₅₇Te₃₇", "family": "selector and phase-change alloys", "design": {"base": "Se", "second": "Te", "second_percent": 37, "third": "Ge", "third_percent": 6, "fourth": null, "fourth_percent": 0}, "nominal_atomic_percent": {"Ge": 6.0, "Se": 57.0, "Te": 37.0}, "method": "One cell of this glass. A learned potential (a NEP) made a melt of about 100 atoms at 1400 K. The DFT code then cooled it on r²SCAN+rVV10's own forces, from 1200 to 300 K at 14 K/ps under 0.3 GPa, at Γ, with large-core PAW datasets, a cutoff of 300 eV, a smearing of 0.15 eV, steps of 10 fs and a loose convergence of the electrons. It then relaxed the atoms and the volume at 0 K, with its usual datasets. One cell's values scatter about the glass's. The load was chosen to bring six trial glasses near their measured densities when a learned potential cooled them. So fast a quench leaves more disorder than a real glass has, and the composition may really crystallise or unmix. The DFT code calculated the cells in r²SCAN+rVV10 at Γ, without spin. A cell counts as relaxed if no force is over 0.15 eV/Å. A learned potential proposes how the ions follow a strain or a field, and directions in which it slides are pinned. That can leave one cell's modulus a fifth too high. The moduli are Voigt's averages, an upper bound. Neighbours are counted within 0.4 Å of the sum of their covalent radii but not across four-membered rings, and their means are over the atoms. The mean bond length averages each kind of bond's median. The formation energy is from the elements' crystals, in the same build and at the same cutoff but on their own k-meshes, with no correction. The electrons' responses are plain r²SCAN's. ε∞ and the Born charges are by perturbation theory, on a shifted 2×2×2 mesh. The spectrum is the DFT code's, of independent electrons on a 2×2×2 mesh, with the empty bands raised by HSE06's shift. Tauc's line is fitted where α is 100,000 to 400,000 per cm. The index is at 1550 nm, from that spectrum alone. The index leaves out the defects' absorption, below the Tauc gap or under 0.25 eV in r²SCAN. From that cut up to the foot of the range of Tauc's fit, or to 0.2 eV above the cut if that is higher, ε₂ is capped by a curve of Tauc's form, (1 − cut/E)², which is scaled to meet the spectrum there, so that ε₂ falls to zero with no step. That shape is a choice. The cut, and the share of ε₂ that the cap keeps, are the whole glass's. A nearly gapless cell's index can be a fifth from the others'. In plain r²SCAN this cell's gap is 0.94 eV at Γ, but 0.79 eV on the spectrum's mesh, so a gap at Γ overstates its band gap.", "check_against_measurements": "None of these values has been checked against measurements.", "atoms_in_the_cell": {"Ge": 6, "Se": 57, "Te": 37}, "density_g_per_cm3": 4.763, "youngs_modulus_gpa": null, "mean_coordination": 2.18, "mean_bond_length_angstrom": 2.524, "formation_energy_ev_per_atom": 0.039, "static_dielectric_constant": 18.179, "refractive_index": 3.174, "tauc_gap_ev": null, "bulk_modulus_gpa": null, "shear_modulus_gpa": null, "electronic_dielectric_constant": 9.952, "hse06_gap_between_levels_at_gamma_ev": 1.36, "failures": [], "structure_relaxed_by_dft": {"cubic_cell_side_angstrom": 14.989, "positions_angstrom": {"Ge": [[1.864, 12.573, 7.422], [8.428, 10.484, 9.085], [6.643, 2.667, 0.937], [2.507, 10.572, 5.098], [5.394, 10.601, 9.568], [8.708, 3.591, 12.87]], "Se": [[9.11, 2.296, 7.364], [7.065, 12.986, 12.054], [4.372, 0.873, 12.947], [9.064, 4.528, 3.266], [10.357, 8.996, 13.5], [1.022, 14.604, 4.29], [9.868, 5.681, 12.959], [4.733, 1.364, 0.408], [6.464, 3.648, 12.266], [6.843, 7.115, 5.822], [7.213, 13.346, 4.717], [8.828, 5.822, 9.395], [1.223, 14.877, 0.617], [3.387, 8.358, 5.275], [3.841, 12.292, 6.052], [1.619, 5.18, 1.66], [3.054, 0.566, 10.197], [4.772, 10.34, 14.925], [14.177, 0.129, 9.617], [12.431, 9.964, 3.55], [4.405, 7.234, 8.347], [10.031, 9.196, 7.933], [2.309, 3.845, 12.658], [6.204, 4.867, 1.751], [1.248, 2.956, 2.277], [9.728, 2.302, 11.104], [8.858, 2.458, 14.961], [7.341, 1.653, 3.031], [4.113, 7.848, 3.121], [13.445, 6.442, 3.052], [12.325, 13.839, 5.106], [3.268, 2.286, 3.262], [6.715, 11.385, 7.717], [5.588, 0.613, 7.147], [0.585, 10.777, 6.449], [6.28, 6.944, 13.714], [2.949, 13.277, 0.322], [3.466, 12.658, 2.49], [12.42, 8.371, 12.394], [10.36, 11.278, 13.172], [6.884, 10.986, 4.015], [10.984, 12.154, 0.345], [4.772, 5.885, 0.2], [2.912, 4.486, 10.441], [2.03, 12.136, 9.785], [0.78, 6.464, 3.434], [7.092, 9.321, 10.672], [3.587, 4.892, 5.988], [14.288, 7.059, 10.231], [2.516, 7.554, 13.271], [3.03, 2.667, 5.591], [1.895, 10.865, 2.802], [9.546, 12.326, 10.221], [10.963, 3.522, 4.281], [14.506, 8.813, 8.708], [13.043, 8.471, 1.853], [10.106, 9.706, 3.935]], "Te": [[12.272, 1.453, 8.443], [6.699, 7.942, 3.359], [7.927, 0.118, 8.002], [14.013, 13.564, 0.485], [6.694, 0.739, 12.007], [10.09, 6.478, 1.966], [11.765, 6.196, 9.756], [7.009, 8.982, 0.019], [11.758, 12.472, 8.894], [7.064, 13.148, 0.053], [0.812, 1.799, 10.799], [13.18, 3.465, 11.794], [4.46, 2.233, 8.845], [6.198, 4.693, 5.862], [7.987, 3.515, 9.452], [3.737, 9.772, 12.68], [9.548, 14.304, 14.898], [12.085, 6.158, 6.999], [11.447, 5.266, 14.912], [0.657, 14.805, 6.854], [4.662, 12.614, 11.065], [12.112, 1.308, 13.242], [6.085, 14.425, 2.703], [10.64, 14.586, 3.325], [14.306, 12.81, 3.742], [8.727, 11.226, 2.197], [14.211, 11.145, 9.706], [13.422, 2.262, 6.089], [0.031, 4.888, 13.272], [13.494, 14.004, 12.732], [14.386, 4.736, 6.823], [0.816, 8.36, 0.01], [10.856, 11.192, 6.537], [5.083, 5.919, 10.359], [11.876, 1.892, 2.523], [3.15, 9.361, 9.099], [14.143, 9.894, 13.483]]}}, "notes_on_the_results": {"why_null": "Values of tauc_gap_ev that aren't known to be sound are left out. Values of youngs_modulus_gpa, bulk_modulus_gpa and shear_modulus_gpa that aren't known to be sound are left out."}, "run_times": ["melt and quench on a learned NEP in LAMMPS, and an anneal on PET-MAD-S 1.6, of which only 4 hot melts are used here, 6 runs (100 atoms): 622 to 1,171 s each on 4 vCPUs (AMD EPYC, Intel Xeon).", "r²SCAN+rVV10 dynamics in the DFT code, for one of a quench's four stages, 16 runs (100 atoms): 177 to 249 s each on one H100.", "r²SCAN+rVV10 relaxation, 4 runs (100 atoms): 126 to 367 s each on 8 vCPUs (AMD EPYC).", "r²SCAN optical spectrum and HSE06 levels in the DFT code, 4 runs (100 atoms): 129 to 329 s each on 16 vCPUs (AMD EPYC, Intel Xeon).", "r²SCAN+rVV10 elastic constants in the DFT code, with the ions' moves proposed by the learned potential PET-MAD-S 1.6, 4 runs (100 atoms): 298 to 529 s each on 16 vCPUs (AMD EPYC, Intel Xeon).", "r²SCAN response to a field in the DFT code, 4 runs (100 atoms): 24 to 28 s each on one H100.", "r²SCAN+rVV10 force constants in the DFT code, along moves proposed by the learned potential PET-MAD-S 1.6, 4 runs (100 atoms): 167 to 267 s each on 16 vCPUs (AMD EPYC, Intel Xeon)."]}